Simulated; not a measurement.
{"formula": "Li2CoCrS4", "space_group": "C2/m", "property": "magnetic ground state among collinear orders", "method": {"name": "r²SCAN", "program": "dft", "known_error": "On insulators without a U in our tests, it told rightly whether a magnet has a net moment or is an antiferromagnet in 124 of 135, missed measured ordered moments by 0.4 μB on average, and gave an order to 9 of 22 that really have none. Its competing phases and elements may have used any of our builds. Put on one zero, their energies agreed within 0.13 meV per atom in nine of ten, but about one magnetic run in fifty ended in another state."}, "notes": ["The moments are spins alone, and a site's is that within a sphere whose radius is about 0.4 of its atom's shortest bond."], "caution": "Some of these results are doubtful; see the notes after them.", "structure": {"cell": {"a": 13.182, "b": 3.418, "c": 5.947, "beta": 116.36}, "sites": [["Li", "4i", 0.2479, 0, 0.2397], ["Co", "2a", 0, 0, 0], ["Cr", "2d", 0, 0.5, 0.5], ["S", "4i", 0.11, 0, 0.7851], ["S", "4i", 0.395, 0, 0.7394]], "relaxed_in": "r²SCAN", "starting_structure": "a calculated one, made by putting other elements into a structure from the Materials Project or the Crystallography Open Database and relaxing it with the learned potential PET-OMat"}, "values": {"magnetic_order": "antiferromagnetic", "kind_of_order_is_decided_in_this_method": true, "net_moment_μB_per_formula_unit": 0.0, "site_moments_μB": {"Cr": [2.64, -2.64]}, "list_of_orders": [{"order": "the ground state's order (spins opposed in all of the Cr–Cr pairs at 3.44 Å, none at 5.94 Å and half at 6.81 Å)", "energy_meV_per_magnetic_atom": -14.3}, {"order": "spins opposed in half of the Cr–Cr pairs at 3.44 Å, none at 5.94 Å and 3/4 at 6.81 Å", "energy_meV_per_magnetic_atom": -12.0}, {"order": "spins opposed in half of the Cr–Cr pairs at 3.44 Å, none at 5.94 Å and 1/4 at 6.81 Å", "energy_meV_per_magnetic_atom": -12.0}, {"order": "spins opposed in half of the Cr–Cr pairs at 3.44 Å, half at 5.94 Å and 1/4 at 6.81 Å", "energy_meV_per_magnetic_atom": -11.2}, {"order": "parallel spins", "energy_meV_per_magnetic_atom": 0}]}, "ground_state": {"method": "r²SCAN", "program": "dft", "energy_above_hull_meV_per_atom": 23}, "notes_on_the_results": {"notes": ["By their coarse meshes of k-points, the list's energies can be several meV off.", "Spins are opposed in all of the Cr–Cr pairs at 3.42 Å. The spins form alternating (110) layers, 3.3 Å apart.", "This is the lowest state found from 16 collinear starts. The list's distances and energies, per Cr, are from rougher runs with fewer k-points, on the structure relaxed from parallel spins. With the two compared states relaxed and with the full k-points, this state lies 16.5 meV per Cr below parallel spins. The list leaves out further states, from −11.0 up.", "Without a U, the gap in r²SCAN of a compound with moments on an open d shell can be several times too narrow."]}}